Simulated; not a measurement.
{"formula": "CaLaPdSi2", "space_group": "C2/m", "property": "orbital make-up of the electronic states", "method": {"name": "r²SCAN, with Löwdin's projections of the states", "program": "our DFT code", "known_error": "In our tests on 61 crystals, our DFT code and VASP agreed within 0.05 eV on a centre and 1 point on a share nine times in ten, but another choice of orbitals often changes a share by 10 to 60% of itself, and typically moves a centre by 0.1 eV, or by 0.3 for an early metal's d and 0.7 for a metal's p."}, "notes": ["Our DFT code projects the states on free atoms' orbitals, made orthogonal by Löwdin's method, and our own script averages over energy, so counts and shares are approximate.", "A shell's centre is the mean energy of the middle 80% of its filled states, over all its element's atoms, and its marks are the means around their 10% and 90% points. Its count includes its share of the bonds, so a formally empty shell has one too.", "Energies are from the Fermi level, and states are counted down to −12 eV, or −17 for La 5d and Si 3p. A shell may have gaps between its marks, so its centre is a mean and needn't be a level. Weight in a distant band can pull a mark far out, and the centre too.", "Densities of states are of both spins, and are converged to about 5%, except beside narrow peaks and in dips. Those at the Fermi level are averaged over about 0.1 eV, so beside a steep edge they take in its tail.", "The rest of the states lies in shells that aren't named, such as most elements' outer s, or in no orbital, as between the atoms. Most metals' empty p shells aren't projected on, so their neighbours' counts and shares take in part of that weight.", "The empty d shell of Ca is projected on for the shares, and not for the counts.", "The d shells of Ca and La are wide enough to take in part of the neighbours' states, so their weight in the filled states and at the Fermi level can be too high.", "The f shell of La is empty in the free atom, so its count is mixed in from other states, and its weight in the filled states and at the Fermi level depends much on the projection."], "structure": {"cell": {"a": 11.009, "b": 4.308, "c": 10.889, "beta": 117.06}, "sites": [["Ca", "4i", 0.0981, 0, 0.4006], ["La", "4i", 0.2899, 0, 0.8458], ["Pd", "4i", 0.4378, 0, 0.1849], ["Si", "4i", 0.041, 0, 0.9172], ["Si", "4i", 0.3951, 0, 0.3922]], "relaxed_in": "r²SCAN", "starting_structure": "a calculated one from the Open Quantum Materials Database"}, "values": {"filled_shells": {"La 5d": {"electrons_per_atom": 2.1, "centre_eV": -2.27, "lower_mark_eV": -6.7, "upper_mark_eV": -0.3}, "La 4f": {"electrons_per_atom": 0.2, "centre_eV": -1.63, "lower_mark_eV": -4.5, "upper_mark_eV": -0.2}, "Pd 4d": {"electrons_per_atom": 9.3, "centre_eV": -3.38, "lower_mark_eV": -4.4, "upper_mark_eV": -2.0}, "Si 3p": {"electrons_per_atom": 3.3, "centre_eV": -2.24, "lower_mark_eV": -5.2, "upper_mark_eV": -0.4}}, "states_at_the_fermi_level_per_eV_per_atom": 0.47, "mean_states_per_eV_per_atom_in_ranges_from_the_fermi_level": {"−1.5 to 0 eV": 0.63, "−0.3 to 0 eV": 0.62, "0 to 0.3 eV": 0.34, "0 to 1.5 eV": 0.47}, "shares_at_the_fermi_level_percent": {"Si 3p": 42, "La 5d": 24, "Ca 3d": 12, "Pd 4d": 10, "La 4f": 3, "the rest": 9}, "states_at_the_fermi_level_per_eV_per_atom_of_its_element": {"Ca 3d": 0.27, "La 5d": 0.58, "La 4f": 0.075, "Pd 4d": 0.24, "Si 3p": 0.5}}, "ground_state": {"method": "r²SCAN", "program": "our DFT code", "energy_above_hull_meV_per_atom": 25, "magnetic_order": "none"}, "notes_on_the_results": {"notes": ["Within 1.5 eV of the Fermi level the density of states, per eV and atom and averaged over about 0.1 eV, is highest (0.84) at −1.45 eV. It stays above half of that from −2.08 to +0.08 eV, which reaches beyond those 1.5 eV. Within 1.5 eV of the Fermi level it is lowest (0.25) at +0.50 eV."]}, "run_times": {"this_property": ["Our DFT code, r²SCAN single point with density of states, 2 runs (10 atoms, 9×9×9 k-mesh, 17×17×17 k-mesh for the density of states): 96 s to 1.7 min each on 16 vCPUs (AMD EPYC).", "Of these, the runs added for the analysis of the shells (methods run: r²SCAN) used 27 vCPU-minutes.", "Of these, the runs added for the analysis of the Fermi level (methods run: r²SCAN) used 26 vCPU-minutes.", "A calculation may also rest on runs that weren't added for it."]}}